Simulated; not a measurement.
{"formula": "BaSr(CO3)2", "space_group": "C2/c", "property": "effective masses", "method": {"name": "r²SCAN without spin–orbit coupling or phonons, as the bare bands' conductivity masses, averaged over each edge's carriers at 300 K", "program": "The DFT code and BoltzTraP2 26.3.1", "known_error": "We have no test on bands as narrow as its holes', whose masses depend strongly on the functional, and whose real carriers often hop as small polarons, while in our tests the electrons' masses of 12 semiconductors were 8% off HSE06's."}, "notes": ["A carrier's mass is the harmonic mean over directions.", "The distance to the next band is the least at one k-point, among the states within 0.1 eV of the edge.", "Coordinates of k are in the reciprocal axes of the conventional cell.", "The remaining notes are on the crystal's structure and ground state.", "The gap in r²SCAN is typically 20 to 30% too narrow, by our tests."], "values": {"electron_mass_mₑ": 1.1, "electron_masses_by_direction_mₑ": {"along b": 0.76, "at 19° from the normal to the bc plane": 0.82, "at 19° from c": 8.2}, "electron_density_of_states_mass_mₑ": 1.7, "effective_density_of_conduction_states_at_300_K_per_cm3": 5.4e+19, "conduction_bottom_at": "Γ", "distance_to_the_next_conduction_band_eV": 0.29, "hole_mass_mₑ": 3.2, "hole_masses_by_direction_mₑ": {"along b": 2.2, "along [101]": 2.4, "at 14° from [10−1]": 13}, "hole_density_of_states_mass_mₑ": 4.1, "effective_density_of_valence_states_at_300_K_per_cm3": 2e+20, "valence_top_at": "zone-boundary point k = (0, 1, 0)", "distance_to_the_next_valence_band_eV": 0.3}, "structure": {"cell": {"a": 8.672, "b": 10.243, "c": 7.024, "beta": 111.14}, "sites": [["Ba", "4e", 0, 0.1452, 0.25], ["Sr", "4e", 0, 0.5985, 0.25], ["C", "8f", 0.2475, 0.3802, 0.28], ["O", "8f", 0.1074, 0.3809, 0.1302], ["O", "8f", 0.1711, 0.2266, 0.6656], ["O", "8f", 0.1997, 0.0135, 0.6187]], "relaxed_in": "r²SCAN", "starting_structure": "a calculated one from the Alexandria database"}, "ground_state": {"method": "r²SCAN", "program": "dft", "energy_above_hull_meV_per_atom": 15, "magnetic_order": "none"}, "run_times": {"this_property": ["r²SCAN single point with band energies, 5 runs (20 atoms, 36 k-points): from 10 s (bands at 64 k-points) to 25 s (bands at 320 k-points) on 16 vCPUs (AMD EPYC), summing to 80 s.", "BoltzTraP2, band interpolation and Boltzmann transport (20 atoms, 6 bands, 576 irreducible k-points): 9 s on 4 vCPUs (AMD EPYC).", "Together these used 22 vCPU-minutes."]}}